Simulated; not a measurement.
{"formula": "LaSbS3", "space_group": "P2_1/c", "property": "Bader charges", "method": {"name": "r²SCAN+rVV10, with Bader's analysis of the density", "program": "our DFT code", "known_error": "In our tests on over 100 crystals, our DFT code's and VASP's mean charges of an element differed by 0.01 e in the median, and by about 0.3 e at most, in perchlorates, where our DFT code's match a calculation with all the electrons."}, "notes": ["Sites are numbered by element in the order of the structure's list, and are given only where an element's atoms differ by 0.05 e or more.", "A Bader charge is not an oxidation state: in a salt it's usually smaller, and in an alloy it also counts how the atoms share the space.", "Our own script averages the atoms' charges, and gives any maximum of the density on a bond between two like atoms of a non-metal or metalloid to those atoms.", "The values leave out spin–orbit coupling.", "The remaining notes are on the crystal's structure and ground state.", "The gap in r²SCAN+rVV10 is typically 20 to 30% too narrow, by our tests."], "caution": "The crystal's structure or ground state is in some doubt; see the notes after the results.", "values": {"mean_charges_e": {"La": 1.94, "Sb": 1.2, "S": -1.05}, "charges_of_unlike_sites_e": {"S1": -1.08, "S2": -1.06, "S3": -1.0}, "mean_basin_volumes_Å3": {"La": 20.8, "Sb": 24.5, "S": 27.7}}, "structure": {"cell": {"a": 7.323, "b": 7.529, "c": 10.049, "beta": 111.98}, "sites": [["La", "4e", 0.0399, 0.2451, 0.1615], ["Sb", "4e", 0.4113, 0.6477, 0.6923], ["S", "4e", 0.1548, 0.6217, 0.1378], ["S", "4e", 0.2388, 0.052, 0.9913], ["S", "4e", 0.285, 0.5125, 0.858]], "relaxed_in": "r²SCAN+rVV10", "starting_structure": "a calculated one from the Alexandria database"}, "ground_state": {"method": "r²SCAN+rVV10", "program": "our DFT code", "energy_above_hull_meV_per_atom": 36, "magnetic_order": "none"}, "notes_on_the_results": {"notes": ["The remaining notes are on the crystal's structure and ground state.", "The crystal's relaxation moved far from the starting structure."]}, "run_times": {"this_property": ["Our DFT code, r²SCAN+rVV10 single point with Bader charges (20 atoms, 72 k-points): 20 s on 16 vCPUs (AMD EPYC)."]}}